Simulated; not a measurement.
{"material": "amorphous Ho₀.₉Ti₀.₁O₁.₅₅ on Ge", "family": "amorphous insulators on silicon, germanium and other cubic channels", "design": {"channel": "Ge", "host": "Ho", "guest": "Ti", "share": 0.1, "nitrogen": 0}, "what": "one periodic stack of amorphous Ho₀.₉Ti₀.₁O₁.₅₅ and Ge(001), with two interfaces", "formula": "Ho42Ti5Ge88O89", "method": "A stack is periodic, with two abrupt interfaces on Ge(001), and has no native oxide, interlayer, hydrogen or fixed charge. The insulator has just enough extra anions to take the electrons of the faces' cut bonds. The insulator was melted and quenched between the faces by the learned potential PET-MAD, with every mass set to 25 u, under restraints that keep the channel whole, its back bonds free of anions, the anions apart and the film unpolarised. Then r²SCAN relaxed it for up to about eight steps at one k-point, with the channel's inner planes held, and lined up the two sides by the potentials at their atoms. The insulator's edges are medians over 6 cells of the glass alone, which PET-MAD quenched and r²SCAN relaxed. They are from PBE0 with 1/ε∞ of exact exchange, in one snapshot of PET-MAD's zero-point and 300 K vibrations. The channel's edges are HSE06's at r²SCAN's lattice, with the valence edge raised as spin–orbit coupling raises r²SCAN's. The code is our DFT code, but for the channel's lattice and spin–orbit shift and the glass's ε∞, which are VASP's.", "check_against_measurements": {"summary": "This method failed its check, against internal photoemission from one group on 12 channels and photoemission from seven groups on silicon. Between channels, a change in the insulator's conduction edge over the channel's valence edge was 0.68 eV off (root mean square), where 0.5 was allowed and predicting no change gives 0.70. A change of insulator was 0.69 eV off for electrons, against 0.64, and 0.87 for holes, against 0.92. Without silica, both were about twice as far off as predicting no change. Against internal photoemission, the conduction edges of insulators other than silica lay 0.5 eV too low on silicon, on average, and 0.5 eV too high on germanium. Barriers for holes were 0.7 eV too high on average, and Al₂O₃'s and HfO₂'s on silicon 0.9 to 2.3 eV too high. Nine of the alloy channels weren't compared, SiGe among them. The channel's gap, which the barrier for electrons subtracts, is unchecked, as are the density, the permittivity and the bonds.", "properties": {}}, "known_limit": "Where our DFT code holds a lanthanide's 4f shell in the core, it uses pslibrary's PAW files with an added f projector. That projector was set by agreement with VASP, so a repeat in VASP isn't wholly independent.", "caveats": ["The potential feels no long-range field, and it sets where the ions near the interface end up, and so the interface's dipole. Melting eight pairs again in r²SCAN moved their mean barriers by up to 0.7 eV, and the standard errors leave that out.", "A stack has a gap if r²SCAN gives it over 0.3 eV at its one k-point. The others are averaged in, and the mean is unsound if they are the majority.", "The learned potential treated Ho as Y. DFT has Ho with its 4f shell in the core, so the edges leave out any 4f levels.", "By our own rule, a cell is partly crystallised if its cations' strongest Bragg peak is over half a perfect crystal's. Glassy ones have 0.15 to 0.4 of it, and some lie between.", "The hybrid's gaps of these glasses can miss those of real films by about 2 eV either way. Silica's is 9.9 eV against a measured 8.9 (Afanas'ev and Stesmans, 2000)."], "this_stack": {"electron_barrier_ev": 2.135, "hole_barrier_ev": 3.004, "r2scan_gap_at_one_k_point_ev": 0.509}, "mean_of_all_stacks": {"electron_barrier_ev": 2.555, "hole_barrier_ev": 2.584, "percent_with_a_gap": 90.0}, "partly_crystallised": false, "strongest_bragg_peak_of_the_cations": 0.463, "mean_atom_of_the_channel_faces": {"bonds_to_insulator_anions": 2.062, "bonds_to_insulator_cations": 0.0, "bonds_along_the_face": 0.0, "share_with_under_four_bonds": 0.0}, "largest_force_left_ev_angstrom": 0.107, "quench_ps": 13.8, "structure_from_learned_potential": {"lattice_angstrom": [[11.361, 0.0, 0.0], [0.0, 11.361, 0.0], [0.0, 0.0, 32.354]], "sites_fractional": [["Ge", 0.9763, 0.982, 0.444], ["Ge", 0.2783, 0.266, 0.4464], ["Ge", 0.0089, 0.5207, 0.4431], ["Ge", 0.2091, 0.7455, 0.4523], ["Ge", 0.5162, 0.9974, 0.4484], ["Ge", 0.7112, 0.2482, 0.4351], ["Ge", 0.4738, 0.4848, 0.4434], ["Ge", 0.7729, 0.7743, 0.4377], ["Ge", 0.1262, 0.3732, 0.4025], ["Ge", 0.3867, 0.1249, 0.3987], ["Ge", 0.1195, 0.8789, 0.3981], ["Ge", 0.3645, 0.6373, 0.4034], ["Ge", 0.6093, 0.3879, 0.3921], ["Ge", 0.869, 0.1299, 0.3994], ["Ge", 0.6244, 0.879, 0.3961], ["Ge", 0.8821, 0.6315, 0.395], ["Ge", 0.0013, 0.2518, 0.3552], ["Ge", 0.2522, 0.0054, 0.3547], ["Ge", 0.0035, 0.7533, 0.351], ["Ge", 0.2478, 0.5017, 0.3557], ["Ge", 0.4954, 0.2492, 0.3502], ["Ge", 0.7504, 0.0031, 0.3525], ["Ge", 0.4968, 0.7497, 0.3546], ["Ge", 0.7519, 0.5064, 0.3523], ["Ge", 0.125, 0.125, 0.3072], ["Ge", 0.375, 0.375, 0.3072], ["Ge", 0.125, 0.625, 0.3072], ["Ge", 0.375, 0.875, 0.3072], ["Ge", 0.625, 0.125, 0.3072], ["Ge", 0.875, 0.375, 0.3072], ["Ge", 0.625, 0.625, 0.3072], ["Ge", 0.875, 0.875, 0.3072], ["Ge", 0.0, 0.0, 0.2634], ["Ge", 0.25, 0.25, 0.2634], ["Ge", 0.0, 0.5, 0.2634], ["Ge", 0.25, 0.75, 0.2634], ["Ge", 0.5, 0.0, 0.2634], ["Ge", 0.75, 0.25, 0.2634], ["Ge", 0.5, 0.5, 0.2634], ["Ge", 0.75, 0.75, 0.2634], ["Ge", 0.125, 0.375, 0.2195], ["Ge", 0.375, 0.125, 0.2195], ["Ge", 0.125, 0.875, 0.2195], ["Ge", 0.375, 0.625, 0.2195], ["Ge", 0.625, 0.375, 0.2195], ["Ge", 0.875, 0.125, 0.2195], ["Ge", 0.625, 0.875, 0.2195], ["Ge", 0.875, 0.625, 0.2195], ["Ge", 0.0, 0.25, 0.1756], ["Ge", 0.25, 0.0, 0.1756], ["Ge", 0.0, 0.75, 0.1756], ["Ge", 0.25, 0.5, 0.1756], ["Ge", 0.5, 0.25, 0.1756], ["Ge", 0.75, 0.0, 0.1756], ["Ge", 0.5, 0.75, 0.1756], ["Ge", 0.75, 0.5, 0.1756], ["Ge", 0.125, 0.125, 0.1317], ["Ge", 0.375, 0.375, 0.1317], ["Ge", 0.125, 0.625, 0.1317], ["Ge", 0.375, 0.875, 0.1317], ["Ge", 0.625, 0.125, 0.1317], ["Ge", 0.875, 0.375, 0.1317], ["Ge", 0.625, 0.625, 0.1317], ["Ge", 0.875, 0.875, 0.1317], ["Ge", 0.0029, 0.9972, 0.0835], ["Ge", 0.2532, 0.2483, 0.0861], ["Ge", 0.0034, 0.498, 0.0889], ["Ge", 0.2573, 0.7418, 0.0869], ["Ge", 0.4991, 0.0049, 0.089], ["Ge", 0.7582, 0.2449, 0.087], ["Ge", 0.4972, 0.5036, 0.0865], ["Ge", 0.7489, 0.7564, 0.0872], ["Ge", 0.1307, 0.3773, 0.0438], ["Ge", 0.3898, 0.1337, 0.0425], ["Ge", 0.1388, 0.8665, 0.0427], ["Ge", 0.3816, 0.626, 0.0373], ["Ge", 0.6312, 0.378, 0.048], ["Ge", 0.8801, 0.1263, 0.037], ["Ge", 0.6238, 0.8881, 0.0446], ["Ge", 0.8893, 0.6376, 0.0481], ["Ge", 0.9911, 0.2812, 0.9962], ["Ge", 0.2868, 0.9794, 0.0043], ["Ge", 0.0323, 0.723, 0.9985], ["Ge", 0.2404, 0.5032, 0.995], ["Ge", 0.53, 0.2544, 0.9986], ["Ge", 0.7203, 0.0284, 0.9964], ["Ge", 0.4954, 0.782, 0.9962], ["Ge", 0.7658, 0.5048, 0.0099], ["Ho", 0.7393, 0.5026, 0.5035], ["Ho", 0.2398, 0.0098, 0.5101], ["Ho", 0.6588, 0.0419, 0.8885], ["O", 0.3079, 0.6847, 0.8492], ["Ho", 0.6185, 0.7905, 0.5306], ["O", 0.2887, 0.9469, 0.6559], ["O", 0.8938, 0.9619, 0.6219], ["O", 0.8331, 0.324, 0.8891], ["O", 0.3761, 0.6985, 0.6762], ["O", 0.0702, 0.3913, 0.825], ["O", 0.2022, 0.0537, 0.9689], ["O", 0.7617, 0.0642, 0.6932], ["O", 0.6169, 0.737, 0.6374], ["Ho", 0.1767, 0.0283, 0.905], ["Ho", 0.5582, 0.6081, 0.683], ["Ho", 0.1663, 0.1, 0.7578], ["Ho", 0.2624, 0.5322, 0.7198], ["O", 0.2491, 0.4097, 0.6656], ["O", 0.5357, 0.5232, 0.4925], ["O", 0.021, 0.3017, 0.9437], ["Ho", 0.7136, 0.5096, 0.7695], ["O", 0.5182, 0.1009, 0.7623], ["Ho", 0.414, 0.0558, 0.8234], ["O", 0.9304, 0.3855, 0.7029], ["Ho", 0.9152, 0.9901, 0.8353], ["O", 0.2974, 0.4326, 0.8573], ["O", 0.2047, 0.7066, 0.7479], ["O", 0.8302, 0.4249, 0.8131], ["Ho", 0.0979, 0.2963, 0.6785], ["O", 0.5285, 0.995, 0.6354], ["O", 0.2955, 0.1811, 0.7144], ["O", 0.5711, 0.3939, 0.7945], ["O", 0.5906, 0.47, 0.6329], ["O", 0.3463, 0.1685, 0.6221], ["Ho", 0.3837, 0.3029, 0.8995], ["Ho", 0.8136, 0.776, 0.6203], ["Ho", 0.9175, 0.5751, 0.6918], ["O", 0.0524, 0.3741, 0.6149], ["O", 0.599, 0.1454, 0.4544], ["O", 0.594, 0.6498, 0.7857], ["O", 0.8966, 0.7785, 0.6852], ["O", 0.181, 0.5952, 0.5501], ["Ho", 0.5466, 0.5529, 0.9291], ["O", 0.2963, 0.9317, 0.865], ["O", 0.7604, 0.2658, 0.753], ["O", 0.7413, 0.9599, 0.9488], ["O", 0.5846, 0.7513, 0.9524], ["O", 0.8475, 0.1267, 0.5538], ["Ho", 0.9404, 0.8071, 0.7531], ["O", 0.2051, 0.8057, 0.5055], ["O", 0.9479, 0.7655, 0.9565], ["O", 0.3761, 0.6418, 0.9314], ["O", 0.0307, 0.5446, 0.891], ["Ho", 0.222, 0.8096, 0.805], ["Ho", 0.4243, 0.3603, 0.6447], ["O", 0.303, 0.2303, 0.7994], ["O", 0.2418, 0.1921, 0.4914], ["O", 0.9895, 0.7701, 0.5695], ["O", 0.5987, 0.9583, 0.4958], ["O", 0.876, 0.398, 0.994], ["O", 0.719, 0.5108, 0.7042], ["O", 0.5146, 0.1744, 0.8707], ["O", 0.032, 0.8337, 0.8146], ["O", 0.6222, 0.1414, 0.9757], ["Ho", 0.19, 0.7855, 0.6853], ["O", 0.8058, 0.6559, 0.8663], ["O", 0.815, 0.2343, 0.6329], ["O", 0.7795, 0.8944, 0.873], ["O", 0.8645, 0.8826, 0.4651], ["O", 0.1013, 0.1164, 0.6443], ["Ho", 0.7295, 0.0637, 0.6208], ["Ho", 0.6848, 0.1242, 0.5177], ["Ti", 0.2172, 0.045, 0.6178], ["O", 0.2652, 0.4303, 0.948], ["O", 0.7359, 0.2997, 0.4866], ["Ho", 0.1758, 0.5208, 0.6156], ["O", 0.5906, 0.1551, 0.5746], ["Ti", 0.7131, 0.524, 0.6002], ["O", 0.4467, 0.4599, 0.7057], ["O", 0.7379, 0.5566, 0.9575], ["O", 0.359, 0.395, 0.4668], ["O", 0.1093, 0.6053, 0.6757], ["Ho", 0.6747, 0.7767, 0.8297], ["O", 0.9197, 0.4844, 0.4849], ["O", 0.22, 0.1994, 0.8861], ["O", 0.0787, 0.9253, 0.7225], ["O", 0.2966, 0.9688, 0.7779], ["O", 0.8954, 0.6213, 0.7635], ["O", 0.8379, 0.5788, 0.6291], ["O", 0.3886, 0.8853, 0.9733], ["Ho", 0.4342, 0.0723, 0.6968], ["O", 0.7463, 0.1215, 0.8338], ["O", 0.1475, 0.3754, 0.7494], ["Ho", 0.2202, 0.5656, 0.8997], ["Ho", 0.7411, 0.3114, 0.6883], ["O", 0.018, 0.1501, 0.8075], ["Ho", 0.4198, 0.7967, 0.8932], ["O", 0.5433, 0.9213, 0.8532], ["Ho", 0.9102, 0.2951, 0.5812], ["O", 0.1347, 0.9866, 0.5728], ["Ho", 0.9406, 0.9563, 0.552], ["O", 0.1309, 0.612, 0.9766], ["Ho", 0.7109, 0.082, 0.7604], ["Ho", 0.6842, 0.3119, 0.8454], ["O", 0.4932, 0.3478, 0.9579], ["Ho", 0.0259, 0.2485, 0.8739], ["O", 0.0414, 0.0119, 0.4925], ["Ho", 0.4616, 0.5445, 0.8277], ["O", 0.2191, 0.7507, 0.6097], ["O", 0.5396, 0.4296, 0.8785], ["O", 0.3766, 0.9587, 0.4679], ["O", 0.7975, 0.9093, 0.7813], ["O", 0.7351, 0.9005, 0.5688], ["Ho", 0.9451, 0.5709, 0.8312], ["O", 0.9997, 0.0627, 0.8891], ["O", 0.556, 0.6749, 0.8723], ["Ti", 0.2245, 0.3723, 0.8041], ["O", 0.4518, 0.7197, 0.558], ["Ti", 0.4608, 0.0828, 0.5951], ["Ti", 0.1446, 0.7476, 0.559], ["Ho", 0.3746, 0.5554, 0.5363], ["Ho", 0.9536, 0.0218, 0.6822], ["Ho", 0.8954, 0.459, 0.9266], ["O", 0.356, 0.4664, 0.5918], ["O", 0.3667, 0.9826, 0.5692], ["O", 0.7021, 0.6307, 0.5597], ["Ho", 0.783, 0.7715, 0.9253], ["O", 0.7657, 0.4104, 0.565], ["O", 0.3374, 0.4691, 0.7795], ["O", 0.5383, 0.2366, 0.6872], ["O", 0.0137, 0.1678, 0.7218], ["Ho", 0.4247, 0.8015, 0.6192], ["Ho", 0.4501, 0.3071, 0.7507], ["O", 0.113, 0.6252, 0.4629], ["O", 0.7138, 0.6955, 0.4797], ["Ho", 0.9543, 0.3089, 0.7689]]}, "structure_after_r2scan": {"lattice_angstrom": [[11.361, 0.0, 0.0], [0.0, 11.361, 0.0], [0.0, 0.0, 32.354]], "sites_fractional": [["Ge", 0.9736, 0.9742, 0.4434], ["Ge", 0.2772, 0.2549, 0.4428], ["Ge", 0.0066, 0.5153, 0.439], ["Ge", 0.2069, 0.7372, 0.4492], ["Ge", 0.5137, 0.9876, 0.4472], ["Ge", 0.7116, 0.2398, 0.4342], ["Ge", 0.4723, 0.4759, 0.4419], ["Ge", 0.7712, 0.7636, 0.4362], ["Ge", 0.1254, 0.3669, 0.4014], ["Ge", 0.3905, 0.1183, 0.3977], ["Ge", 0.1197, 0.877, 0.3977], ["Ge", 0.3645, 0.6313, 0.4034], ["Ge", 0.6116, 0.3821, 0.3919], ["Ge", 0.8699, 0.1252, 0.3993], ["Ge", 0.6232, 0.8712, 0.3963], ["Ge", 0.8828, 0.6283, 0.3925], ["Ge", 0.9999, 0.2493, 0.3538], ["Ge", 0.2523, 0.0045, 0.3536], ["Ge", 0.0037, 0.7536, 0.3498], ["Ge", 0.2463, 0.4985, 0.3551], ["Ge", 0.4946, 0.2469, 0.3495], ["Ge", 0.7481, 0.9989, 0.3525], ["Ge", 0.4954, 0.7463, 0.3537], ["Ge", 0.7504, 0.5037, 0.3512], ["Ge", 0.125, 0.125, 0.3072], ["Ge", 0.375, 0.375, 0.3072], ["Ge", 0.125, 0.625, 0.3072], ["Ge", 0.375, 0.875, 0.3072], ["Ge", 0.625, 0.125, 0.3072], ["Ge", 0.875, 0.375, 0.3072], ["Ge", 0.625, 0.625, 0.3072], ["Ge", 0.875, 0.875, 0.3072], ["Ge", 0.0, 0.0, 0.2634], ["Ge", 0.25, 0.25, 0.2634], ["Ge", 0.0, 0.5, 0.2634], ["Ge", 0.25, 0.75, 0.2634], ["Ge", 0.5, 0.0, 0.2634], ["Ge", 0.75, 0.25, 0.2634], ["Ge", 0.5, 0.5, 0.2634], ["Ge", 0.75, 0.75, 0.2634], ["Ge", 0.125, 0.375, 0.2195], ["Ge", 0.375, 0.125, 0.2195], ["Ge", 0.125, 0.875, 0.2195], ["Ge", 0.375, 0.625, 0.2195], ["Ge", 0.625, 0.375, 0.2195], ["Ge", 0.875, 0.125, 0.2195], ["Ge", 0.625, 0.875, 0.2195], ["Ge", 0.875, 0.625, 0.2195], ["Ge", 0.0, 0.25, 0.1756], ["Ge", 0.25, 0.0, 0.1756], ["Ge", 0.0, 0.75, 0.1756], ["Ge", 0.25, 0.5, 0.1756], ["Ge", 0.5, 0.25, 0.1756], ["Ge", 0.75, 0.0, 0.1756], ["Ge", 0.5, 0.75, 0.1756], ["Ge", 0.75, 0.5, 0.1756], ["Ge", 0.125, 0.125, 0.1317], ["Ge", 0.375, 0.375, 0.1317], ["Ge", 0.125, 0.625, 0.1317], ["Ge", 0.375, 0.875, 0.1317], ["Ge", 0.625, 0.125, 0.1317], ["Ge", 0.875, 0.375, 0.1317], ["Ge", 0.625, 0.625, 0.1317], ["Ge", 0.875, 0.875, 0.1317], ["Ge", 0.003, 0.9951, 0.0831], ["Ge", 0.2536, 0.2462, 0.0859], ["Ge", 0.0035, 0.4963, 0.0882], ["Ge", 0.2558, 0.741, 0.0857], ["Ge", 0.5005, 0.0029, 0.0882], ["Ge", 0.7579, 0.2436, 0.0863], ["Ge", 0.4975, 0.5015, 0.0862], ["Ge", 0.7503, 0.7544, 0.087], ["Ge", 0.1285, 0.3723, 0.0425], ["Ge", 0.3867, 0.1277, 0.0409], ["Ge", 0.1349, 0.8628, 0.0401], ["Ge", 0.3789, 0.6193, 0.0354], ["Ge", 0.6274, 0.3731, 0.0465], ["Ge", 0.8761, 0.1194, 0.0354], ["Ge", 0.6227, 0.8815, 0.0431], ["Ge", 0.8858, 0.6321, 0.0464], ["Ge", 0.9874, 0.2744, 0.9955], ["Ge", 0.2867, 0.9722, 0.0012], ["Ge", 0.0268, 0.7155, 0.9958], ["Ge", 0.2344, 0.4974, 0.9925], ["Ge", 0.5274, 0.2473, 0.9968], ["Ge", 0.7153, 0.02, 0.9938], ["Ge", 0.4953, 0.7733, 0.9946], ["Ge", 0.7638, 0.4971, 0.008], ["Ho", 0.7368, 0.4907, 0.5022], ["Ho", 0.2371, 0.9967, 0.508], ["Ho", 0.6523, 0.0238, 0.8845], ["O", 0.3049, 0.6693, 0.8458], ["Ho", 0.6175, 0.7794, 0.529], ["O", 0.2875, 0.931, 0.6537], ["O", 0.8911, 0.943, 0.621], ["O", 0.8322, 0.3172, 0.8851], ["O", 0.3739, 0.6788, 0.6737], ["O", 0.0655, 0.3738, 0.8217], ["O", 0.2147, 0.0444, 0.9621], ["O", 0.759, 0.0484, 0.6907], ["O", 0.6113, 0.724, 0.6371], ["Ho", 0.1753, 0.0163, 0.9003], ["Ho", 0.5548, 0.5875, 0.6801], ["Ho", 0.1653, 0.0872, 0.7559], ["Ho", 0.2595, 0.5154, 0.7182], ["O", 0.2455, 0.3967, 0.6633], ["O", 0.5339, 0.5111, 0.4914], ["O", 0.0122, 0.2874, 0.942], ["Ho", 0.7082, 0.4935, 0.7671], ["O", 0.5135, 0.0841, 0.7589], ["Ho", 0.4106, 0.0379, 0.8202], ["O", 0.9276, 0.3674, 0.7006], ["Ho", 0.911, 0.9772, 0.8323], ["O", 0.2956, 0.4164, 0.8549], ["O", 0.2079, 0.6912, 0.7454], ["O", 0.8233, 0.4042, 0.809], ["Ho", 0.0954, 0.2826, 0.6762], ["O", 0.5266, 0.9783, 0.6329], ["O", 0.2925, 0.1664, 0.7116], ["O", 0.5685, 0.3757, 0.7916], ["O", 0.5859, 0.4544, 0.6301], ["O", 0.3476, 0.1542, 0.6215], ["Ho", 0.382, 0.2876, 0.897], ["Ho", 0.8022, 0.76, 0.6214], ["Ho", 0.9131, 0.5575, 0.6901], ["O", 0.0493, 0.3616, 0.6133], ["O", 0.6049, 0.1313, 0.452], ["O", 0.5909, 0.6314, 0.7843], ["O", 0.8804, 0.7547, 0.685], ["O", 0.1865, 0.5814, 0.5479], ["Ho", 0.543, 0.5383, 0.9266], ["O", 0.294, 0.9172, 0.8608], ["O", 0.7621, 0.2421, 0.7505], ["O", 0.7319, 0.9483, 0.946], ["O", 0.5796, 0.7368, 0.9498], ["O", 0.8437, 0.108, 0.5539], ["Ho", 0.9331, 0.7912, 0.7508], ["O", 0.2071, 0.7939, 0.5027], ["O", 0.9422, 0.7536, 0.9529], ["O", 0.3729, 0.6248, 0.927], ["O", 0.0275, 0.5236, 0.888], ["Ho", 0.2181, 0.7959, 0.802], ["Ho", 0.4193, 0.3452, 0.6431], ["O", 0.2988, 0.2115, 0.796], ["O", 0.2395, 0.1767, 0.4872], ["O", 0.9938, 0.7534, 0.5661], ["O", 0.594, 0.9497, 0.496], ["O", 0.8752, 0.392, 0.9925], ["O", 0.7147, 0.4892, 0.7021], ["O", 0.5071, 0.1567, 0.8677], ["O", 0.0315, 0.8315, 0.8096], ["O", 0.6193, 0.1346, 0.9738], ["Ho", 0.1891, 0.7677, 0.6834], ["O", 0.8015, 0.6413, 0.8634], ["O", 0.8142, 0.2168, 0.6315], ["O", 0.7754, 0.8792, 0.8702], ["O", 0.8605, 0.8745, 0.4625], ["O", 0.0989, 0.1046, 0.6415], ["Ho", 0.729, 0.0472, 0.6187], ["Ho", 0.6845, 0.1127, 0.5159], ["Ti", 0.2168, 0.0307, 0.6158], ["O", 0.2573, 0.42, 0.9459], ["O", 0.7318, 0.2896, 0.4863], ["Ho", 0.1737, 0.5072, 0.6137], ["O", 0.5897, 0.1409, 0.5726], ["Ti", 0.7111, 0.5062, 0.5981], ["O", 0.442, 0.4423, 0.7035], ["O", 0.7338, 0.543, 0.9546], ["O", 0.3594, 0.3819, 0.4632], ["O", 0.1046, 0.5909, 0.674], ["Ho", 0.6718, 0.7581, 0.8284], ["O", 0.9108, 0.4794, 0.479], ["O", 0.2147, 0.188, 0.8822], ["O", 0.0705, 0.9035, 0.7174], ["O", 0.2915, 0.9529, 0.7745], ["O", 0.8912, 0.6042, 0.7622], ["O", 0.8325, 0.5657, 0.6278], ["O", 0.3882, 0.874, 0.9717], ["Ho", 0.4312, 0.0592, 0.6936], ["O", 0.7397, 0.1059, 0.8313], ["O", 0.1454, 0.3585, 0.7467], ["Ho", 0.2167, 0.5481, 0.8962], ["Ho", 0.7393, 0.2916, 0.6873], ["O", 0.0128, 0.1351, 0.8044], ["Ho", 0.4147, 0.7787, 0.8894], ["O", 0.5395, 0.9038, 0.849], ["Ho", 0.9086, 0.2767, 0.5804], ["O", 0.1332, 0.9697, 0.5715], ["Ho", 0.9399, 0.9384, 0.5524], ["O", 0.1255, 0.6052, 0.9734], ["Ho", 0.7053, 0.0635, 0.7577], ["Ho", 0.6807, 0.2959, 0.843], ["O", 0.489, 0.3361, 0.9545], ["Ho", 0.0211, 0.2356, 0.8724], ["O", 0.0385, 0.9978, 0.4924], ["Ho", 0.4589, 0.5266, 0.8255], ["O", 0.2193, 0.7347, 0.6084], ["O", 0.5362, 0.4135, 0.8754], ["O", 0.3735, 0.9448, 0.4659], ["O", 0.7936, 0.8946, 0.7787], ["O", 0.7346, 0.8806, 0.5682], ["Ho", 0.935, 0.5455, 0.8294], ["O", 0.9977, 0.0503, 0.8854], ["O", 0.5521, 0.6583, 0.8698], ["Ti", 0.2209, 0.354, 0.8019], ["O", 0.4517, 0.7094, 0.5574], ["Ti", 0.4601, 0.0687, 0.5929], ["Ti", 0.1484, 0.7339, 0.5567], ["Ho", 0.378, 0.5456, 0.5364], ["Ho", 0.9529, 0.0105, 0.68], ["Ho", 0.8934, 0.4452, 0.9255], ["O", 0.3544, 0.4527, 0.5908], ["O", 0.3608, 0.9746, 0.5666], ["O", 0.694, 0.6131, 0.558], ["Ho", 0.7763, 0.7597, 0.9235], ["O", 0.7709, 0.396, 0.5631], ["O", 0.3351, 0.4498, 0.7771], ["O", 0.5354, 0.2222, 0.6854], ["O", 0.0151, 0.1523, 0.7193], ["Ho", 0.4228, 0.787, 0.6187], ["Ho", 0.4452, 0.2899, 0.7483], ["O", 0.1116, 0.6173, 0.4595], ["O", 0.7114, 0.6856, 0.4785], ["Ho", 0.952, 0.2902, 0.7663]]}, "definitions": "The barrier for holes is the channel's valence edge less the insulator's, and that for electrons is the insulator's conduction edge less the channel's. By our own rule, the glass's valence edge passes over one filled level for every 20 anions, which in oxides usually puts it 0.2 to 0.7 eV under the highest, and with nitrogen can put it further. Its conduction edge passes over up to as many empty levels that are spread over fewer than ten atoms.", "run_times": ["r²SCAN and HSE06 on the channel's crystal in our DFT code (8 atoms): 44 s on 16 vCPUs (Intel Xeon).", "melt, quench and vibrations of the glass with PET-MAD, 6 runs (102 atoms): 1,034 to 1,215 s each on 4 vCPUs (Intel Xeon).", "r²SCAN relaxation of the glass in our DFT code, 6 runs (102 atoms): 118 to 416 s each on 16 vCPUs (AMD EPYC, Intel Xeon).", "levels of the glass in our DFT code, once with HSE06 and twice with dielectric-dependent PBE0, 6 runs (102 atoms): 356 to 651 s each on 16 vCPUs (AMD EPYC, Intel Xeon).", "melt and quench of the insulator on the channel with PET-MAD, 10 runs (224 atoms): 437 to 1,447 s each on 16 vCPUs (AMD EPYC, Intel Xeon).", "r²SCAN relaxation of the stack in our DFT code, 10 runs (224 atoms): 408 to 988 s each on 16 vCPUs (AMD EPYC, Intel Xeon)."]}